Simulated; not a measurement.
{"material": "amorphous As₂₇Si₂₃Se₅₀", "nominal_atomic_percent": {"As": 27.0, "Se": 50.0, "Si": 23.0}, "how_its_cells_were_made": "A learned potential (a NEP) cooled 6 melts of about 99 atoms (starting temperature 1200 K) at 0.7 K/ps, under 0.3 GPa, and another, PET-MAD, annealed them. VASP, in r²SCAN+rVV10 without spin, then relaxed each glass's atoms and volume at 0 K. The melts were cooled under a load, which was chosen to bring six trial glasses near their measured densities. So fast a quench leaves more disorder than a real glass has, and the composition may really crystallise or unmix.", "cell": "Number 3 of 6. One cell's values scatter about the glass's.", "atoms_in_the_cell": {"As": 28, "Se": 51, "Si": 23}, "structure": {"method": "A learned potential's quench, last relaxed in r²SCAN+rVV10 by our DFT code.", "cubic_cell_side_angstrom": 14.332, "positions_angstrom": {"As": [[3.9, 2.33, 7.19], [8.3, 11.5, 13.27], [5.23, 3.68, 8.77], [9.82, 12.15, 1.42], [8.6, 10.13, 2.24], [9.26, 7.25, 11.22], [2.33, 5.75, 9.46], [7.37, 6.68, 1.71], [2.67, 0.56, 8.44], [12.38, 0.12, 6.87], [0.14, 6.6, 10.06], [4.44, 11.54, 7.57], [11.32, 2.33, 6.49], [9.55, 9.0, 9.44], [4.68, 14.25, 9.69], [11.9, 12.48, 2.74], [0.13, 2.19, 3.77], [2.49, 4.19, 6.33], [10.35, 13.79, 4.18], [10.34, 13.05, 6.59], [5.1, 0.64, 5.8], [5.16, 2.11, 10.73], [5.58, 5.96, 3.26], [7.36, 11.39, 4.01], [2.99, 4.9, 11.68], [8.46, 13.72, 2.73], [10.28, 11.58, 11.75], [3.22, 13.44, 6.44]], "Se": [[13.87, 9.49, 4.09], [1.09, 12.45, 0.27], [8.78, 6.39, 5.28], [13.47, 4.4, 9.89], [7.8, 4.34, 12.97], [3.22, 8.01, 9.71], [8.12, 1.14, 8.22], [9.38, 8.37, 13.48], [7.07, 10.49, 11.33], [12.82, 0.24, 9.23], [13.38, 1.95, 12.7], [9.42, 12.93, 9.94], [6.92, 2.38, 1.83], [1.03, 5.23, 13.08], [1.41, 8.82, 0.81], [7.47, 8.15, 8.47], [12.67, 6.79, 1.55], [3.89, 0.07, 13.28], [0.02, 7.39, 7.74], [0.52, 3.06, 7.21], [12.62, 5.36, 4.91], [5.56, 7.47, 12.79], [12.5, 10.17, 0.6], [6.78, 12.17, 7.36], [1.23, 10.91, 8.46], [10.29, 8.99, 3.47], [7.16, 3.14, 5.43], [11.63, 4.94, 13.13], [11.72, 11.09, 6.38], [2.77, 2.6, 10.96], [5.39, 6.09, 6.88], [10.86, 7.5, 8.02], [9.3, 5.25, 1.93], [10.02, 2.18, 11.03], [1.63, 5.78, 3.15], [3.44, 11.23, 3.77], [3.62, 2.47, 2.96], [11.71, 13.4, 12.53], [3.28, 10.8, 11.92], [7.4, 13.74, 13.25], [5.31, 10.94, 0.51], [8.92, 4.57, 8.63], [14.03, 9.97, 11.79], [5.18, 13.95, 2.22], [10.57, 1.81, 4.23], [2.68, 8.58, 5.9], [1.11, 13.4, 11.06], [6.3, 9.17, 4.98], [13.51, 3.31, 1.89], [4.39, 4.64, 0.19], [10.11, 1.9, 0.44]], "Si": [[4.36, 10.13, 5.57], [11.81, 10.55, 4.14], [7.53, 8.44, 12.17], [8.52, 3.54, 0.67], [13.31, 3.27, 5.54], [8.84, 6.6, 7.52], [6.18, 14.31, 7.82], [13.73, 5.32, 2.91], [5.38, 11.74, 2.7], [7.31, 3.25, 7.7], [1.35, 11.15, 10.73], [0.24, 10.42, 13.98], [13.74, 8.76, 1.92], [6.71, 5.41, 5.27], [6.34, 5.73, 14.06], [2.01, 3.68, 4.02], [1.86, 8.72, 8.02], [2.44, 12.75, 12.79], [5.49, 13.19, 0.09], [5.24, 3.91, 2.18], [11.21, 2.7, 12.92], [10.98, 0.12, 10.64], [13.56, 4.18, 12.14]]}}, "density": {"method": "The volume that VASP's r²SCAN+rVV10 gave after the learned potential's quench.", "known_error": "It was about 4% under the measured density in 32 chalcogenide glasses and films.", "g_per_cm3": 3.82}, "thermal_conductivity": {"method": "Calculated by the harmonic theory of Allen and Feldman, in r²SCAN+rVV10 without spin, by our plane-wave PAW DFT code. That relaxed the cell's atoms again at its volume, to 0.003 eV/Å, and found its force constants by perturbation theory, at 300 eV and Γ. They were interpolated to 4×4×4 wavevectors, with the long-ranged forces of the Born charges. A mode's diffusivity sums its couplings to the others by the heat flux, and we gave that sum's delta function a Gaussian's standard deviation of 0.48 meV, which is four spacings of the lower half of the modes. The modes have Bose–Einstein statistics, and the structure is frozen at every temperature. Anharmonicity, the long free paths of sound waves, any electrons' heat and a film's interfaces are left out.", "known_error": "It usually reads low, and it failed its check on changes. For about 35 chalcogenide glasses and films at room temperature, it gave a median of about 0.75 of the measured value, and 0.6 to 1.15 for eight in ten. Most bulk selenides read about 0.7, as did Ge₂Sb₂Te₅, the best-measured film, while one laboratory's films and two Te-rich glasses mostly read high. It followed the changes among bulk Ge–Ga–Se glasses, but among like tellurides it did worse than assuming none. Other temperatures are unchecked, and many such glasses soften or crystallise below 600 K.", "at_300_k_w_per_m_k": 0.144, "along_x_y_and_z_at_300_k_w_per_m_k": [0.136, 0.137, 0.16], "by_temperature_w_per_m_k": {"100 K": 0.122, "150 K": 0.132, "200 K": 0.138, "250 K": 0.142, "300 K": 0.144, "400 K": 0.147, "500 K": 0.148, "600 K": 0.149}}, "dielectric_response": {"method": "Perturbation theory in r²SCAN+rVV10 by our DFT code, on one shifted k-point, with the ions' part from the harmonic modes at Γ. One soft mode can dominate that part in a cell.", "known_error": "These weren't checked against measurements, and defect levels in a quenched cell's gap can inflate them. In 99 chalcogenide cells the electronic constant was a median 6% above that of a method in VASP, and the static one 9%.", "electronic_dielectric_constant": 6.41, "static_dielectric_constant": 8.7, "mean_born_charges_e": {"As": 0.44, "Se": -1.25, "Si": 2.23}}, "run_times": ["r²SCAN+rVV10 relaxation, perturbation theory with a field and Allen–Feldman sums in our DFT code (102 atoms): 1,120 s on 16 vCPUs (AMD EPYC)."]}